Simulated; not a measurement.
{"formula": "Bi2MgHfO6", "space_group": "R3", "property": "relaxed structure and formation energy", "method": {"name": "r²SCAN", "program": "dft", "known_error": "On oxides and halides in our tests, it missed measured formation enthalpies by 0.07 eV per atom and volumes by 1% on average. Its competing phases and elements may have used any of our builds. Put on one zero, their energies agreed within 0.13 meV per atom in nine of ten, but about one magnetic run in fifty ended in another state."}, "notes": ["A learned potential took the relaxation's first steps, and DFT finished it. No distortion of lower symmetry was looked for, except any that an order of spins or orbitals brings, so the crystal may be unstable against one.", "The values with spin–orbit coupling rest on a further run, with no atom moved. All the others leave it out. In our tests on four compounds of Pb, formation energies lay 0.12 eV per atom below measured enthalpies on average without the coupling, and 0.03 below with it.", "The hull is built from a list of measured and predicted phases of these elements, in the same method. Most of those were relaxed by a learned potential and then loosely by DFT, which in a few left the potential's cell as it was.", "In our tests the cohesive energies of 22 transition metals missed by 0.4 eV per atom on average, and a compound carries its elements' errors in proportion.", "Without spin–orbit coupling, which lowers free atoms of Tl, Pb, Bi and Po, the cohesive energy is too high.", "A label such as Bi1 counts that element's sites, in the structure's order.", "Our list of phases has no other structure of this formula, so none was compared.", "With spin–orbit coupling a gap in r²SCAN is usually too narrow, so it needn't be nearer the real one than the gap without."], "values": {"formation_energy_eV_per_atom": -2.338, "energy_above_hull_meV_per_atom": 39, "cohesive_energy_eV_per_atom": 5.31, "band_gap_eV": 3.54, "gap_is_direct": false, "least_direct_gap_eV": 3.68, "density_g_per_cm3": 8.78, "volume_Å3_per_atom": 13.56, "magnetic_order": "none", "formation_energy_with_spin_orbit_eV_per_atom": -2.244, "band_gap_with_spin_orbit_eV": 3.07, "least_direct_gap_with_spin_orbit_eV": 3.2, "dimensions_of_bonding": 3, "is_polar": true, "nearest_neighbours_Å": {"Hf–O": 2.02, "Mg–O": 2.06, "Bi–O": 2.25}, "neighbours": {"Bi1": "6 O (3 at 2.25 and 3 at 2.57 Å)", "Bi2": "6 O (3 at 2.29 and 3 at 2.52 Å)", "Mg": "6 O (3 at 2.06 and 3 at 2.17 Å) [MgO₆ octahedron, angles 79 to 102°]", "Hf": "6 O (3 at 2.02 and 3 at 2.17 Å) [HfO₆ octahedron, angles 78 to 101°]", "O1": "1 Mg at 2.06 Å, 1 Hf at 2.17 Å and 2 Bi at 2.25 and 2.52 Å", "O2": "1 Hf at 2.02 Å, 1 Mg at 2.17 Å and 2 Bi at 2.29 and 2.57 Å"}, "shortest_distances_of_other_pairs_Å": {"Bi–Hf": 3.08, "Bi–Mg": 3.11}, "lowest_mixture_of_other_formulas": [{"formula": "Bi2O3", "space_group": "P2_1/c", "share_of_atoms": 0.5, "formation_energy_eV_per_atom": -1.284, "structure_is_from": "the Materials Project"}, {"formula": "HfO2", "space_group": "P2_1/c", "share_of_atoms": 0.3, "formation_energy_eV_per_atom": -3.802, "structure_is_from": "the Materials Project"}, {"formula": "MgO", "space_group": "Fm-3m", "share_of_atoms": 0.2, "formation_energy_eV_per_atom": -2.973, "structure_is_from": "the Materials Project"}], "energy_above_that_mixture_meV_per_atom": 39}, "structure": {"cell": {"a": 5.723, "c": 14.336}, "sites": [["Bi", "3a", 0, 0, 0], ["Bi", "3a", 0, 0, 0.4974], ["Mg", "3a", 0, 0, 0.7142], ["Hf", "3a", 0, 0, 0.2148], ["O", "9b", 0.0991, 0.3613, 0.7781], ["O", "9b", 0.1048, 0.7502, 0.2783]], "relaxed_in": "r²SCAN", "before_relaxation": {"source": "a guess, made by putting other elements into a known structure and scaling its cell", "space_group": "R3", "cell": {"a": 5.744, "c": 14.433}, "sites": [["Bi", "3a", 0, 0, 0], ["Bi", "3a", 0, 0, 0.4928], ["Mg", "3a", 0, 0, 0.7171], ["Hf", "3a", 0, 0, 0.2183], ["O", "9b", 0.0968, 0.3621, 0.7832], ["O", "9b", 0.1012, 0.7647, 0.2807]]}}, "notes_on_the_results": {"notes": ["Through its 6 O, Bi1 shares a face with 1 Hf, edges with 3 Mg, and corners with 6 Bi (Bi–O–Bi 115 to 117°) and 3 Hf. Through its 6 O, Bi2 shares a face with 1 Mg, edges with 3 Hf, and corners with 6 Bi (Bi–O–Bi 115 to 117°) and 3 Mg. Through its 6 O, Mg shares a face with 1 Bi, edges with 3 Bi, and corners with 3 Bi and 6 Hf. Through its 6 O, Hf shares a face with 1 Bi, edges with 3 Bi, and corners with 3 Bi and 6 Mg.", "The formation energy is relative to rhombohedral Bi, hcp Mg, hcp Hf and O₂ molecules.", "No moments survive from a start with parallel spins.", "The band gap is indirect, from a point near k = (0.35, −0.18, 0.43) to the zone-boundary point k = (0, 0.5, 1). The least direct gap lies at the zone-boundary point k = (0, 0.5, 1). Here k is in the reciprocal axes of the conventional cell.", "Without spin–orbit coupling, a wide gap in r²SCAN of an oxide of Bi is typically within about 10% of the measured edge of absorption."]}, "run_times": {"relaxation_and_ground_state": ["The learned potential PET-MAD, first guess at the structure, which DFT may not use (10 atoms): 15 s on 4 vCPUs (AMD EPYC).", "r²SCAN single point, 3 runs (10 atoms): from 6 s (50 k-points) to 17 s (7×7×7 k-mesh) on 4 vCPUs (AMD EPYC), summing to 34 s.", "r²SCAN relaxation (10 atoms, 4×4×4 k-mesh, 7 steps): 14 s on 4 vCPUs (AMD EPYC).", "r²SCAN single point with band energies, 4 runs (10 atoms, 4×4×4 k-mesh): from 8 s (bands at 15 k-points) to 20 s (bands at 82 k-points) on 4 vCPUs (AMD EPYC), summing to 49 s.", "r²SCAN+SOC single point with band energies (10 atoms, 50 k-points, bands at 10 k-points): 16 s on 4 vCPUs (AMD EPYC).", "r²SCAN+SOC single point with band energies (10 atoms, 50 k-points, with a search for the band edges over many further k-points): 14 s on 16 vCPUs (AMD EPYC).", "Together these used 12 vCPU-minutes."]}}